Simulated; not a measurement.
{"material": "Cmcm SrSn(010) on Pnma Ni₂Si(101)", "family": "joints between two conductors", "design": {"substrate": "Ni2Si", "film": "SrSn", "fit": 1}, "method": "One abrupt interface between two stoichiometric slabs in vacuum, at 0 K, with the film strained to the substrate. Indices are on the axes of each space group's standard setting. Each crystal was relaxed beforehand in r²SCAN+rVV10 in VASP. The learned potential PET-MAD ranked its faces and endings, and with D3 chose the arrangement, and but for magnetic metals and some other magnets set the film's thinning and inner displacements and each slab's far face, which DFT holds as they are. r²SCAN+rVV10 in our DFT code (PAW, 480 eV, dipole correction) relaxed up to 6 Å on each side of the interface, and the same atoms of each slab alone, for up to three pairs of endings. The values are those of the pair with the highest work of separation less the cost of its two cuts, which is the potential's less what the bare slabs gain in DFT.", "check_against_measurements": {"summary": "The works were compared with published values for 30 pairs. The 6 pairs of solid elements, whose values rest on estimated surface energies, were 0.27 J/m² off (root mean square), but the 24 of a metal on a carbide, nitride or boride, mostly measured as liquid drops and then raised by 28% (the median by which the solid metals' calculated surface energies exceed their liquids' measured surface tensions), were 1.3 J/m² too high on average, and their differences hardly beat predicting none (1.15 against 1.26 J/m²). The work functions of 41 faces, nearly all of elements, were 0.31 eV off, and 0.11 eV too low on average. Works between other compounds, and the distance, are unchecked. About a fifth of the library was added after this comparison: most of its magnets, ordered alloys and semimetals, every crystal of over 24 atoms, and those with Pr, Nd or a noble gas.", "properties": {"work of separation": {"bar": "missed, with an error in a change of 1.18 J/m², against a bar of 0.45 and 1.44 for predicting no change", "least_change_taken_as_resolved": "1.45 J/m²"}, "contact potential": {"bar": "missed, with an error in a change of 0.41 eV, against a bar of 0.30 and 0.82 for predicting no change", "least_change_taken_as_resolved": "0.45 eV"}}}, "warnings": ["Nothing tests how far the two crystals would react in time, or whether this interface could be grown. Other faces, endings or oxygen contents can give very different values."], "substrate": {"formula": "Ni2Si", "space_group": "Pnma", "lattice_lengths_A": [4.913, 3.698, 6.996], "face": "(101)", "cells_in_the_ending": 1, "outer_planes_before_relaxing": "NiSi, Ni₂ at 0.5 Å, NiSi at 1.0 Å, NiSi at 2.1 Å", "on_the_relaxed_bare_face": "each element's outermost atom lies at a depth of 0.0 Å for Ni and 0.2 Å for Si", "bare_work_function_eV": 4.97}, "film": {"formula": "SrSn", "space_group": "Cmcm", "lattice_lengths_A": [5.071, 12.067, 4.5], "face": "(010)", "cells_in_the_ending": 1, "outer_planes_before_relaxing": "Sr, Sn at 0.7 Å, Sn at 2.6 Å", "on_the_relaxed_bare_face": "each element's outermost atom lies at a depth of 0.0 Å for Sr and 0.5 Å for Sn", "note": "The lattice lengths are the unstrained crystal's, and the bare levels the strained film's.", "bare_work_function_eV": 2.21}, "fit": "4 cells of SrSn(010) on 3 of Ni₂Si(101), with [001] along [1-1-1], in 94.8 Å² and 140 atoms; the film is strained by +4.0% and +0.0% in the plane and −0.9% along its normal", "values": {"work_of_separation_J_per_m2": 1.63, "shortest_distance_across_A": 2.65, "contact_potential_eV": -2.75}, "standard_errors": {}, "definitions": {"work_of_separation_J_per_m2": "The energy to part the interface into two relaxed slabs, with the film still strained.", "shortest_distance_across_A": "The shortest distance between an atom of the substrate and one of the film.", "contact_potential_eV": "The film's work function less the substrate's, on the bare faces that join."}, "search": ["the learned potential PET-MAD, with D3's dispersion, relaxed 30 placings of 3 pairs of endings, and has a work of separation of 1.72 J/m² for this one", "Ni₂Si ends, before relaxing and in one cell of its face, in NiSi, Ni₂ at 0.5 Å, NiSi at 1.0 Å, NiSi at 2.1 Å", "SrSn ends, before relaxing and in one cell of its face, in Sr, Sn at 0.7 Å, Sn at 2.6 Å"], "other_endings": ["in the same DFT with Ni₂Si ending in NiSi, Ni₂Si at 0.7 Å, Ni at 1.2 Å, NiSi at 2.2 Å, which ranks 0.06 J/m² behind: contact potential −2.80 eV and work of separation 1.55 J/m², with a bare work function of 5.01 eV for Ni₂Si and Sn–Ni nearest across (its joined cell's furthest atom, of Sn, moved 1.04 Å)", "in the same DFT with Ni₂Si ending in Ni₂Si, NiSi at 0.8 Å, NiSi at 1.8 Å, Ni₂Si at 2.4 Å, which ranks 0.32 J/m² behind: contact potential −2.55 eV and work of separation 1.48 J/m², with a bare work function of 4.76 eV for Ni₂Si and Sn–Ni nearest across (its joined cell's furthest atom, of Sn, moved 1.59 Å; less sure, for a rearranged joined cell and the start of a reaction or of mixing)"], "bonding": "shortest distance across 2.65 Å (Sn–Ni, the film's atom first); contacts within 1.17 times their covalent radii and 0.7 Å of both atoms' shortest: Sn–Ni 8.4 per nm² at 2.65–3.03 Å, Sr–Ni 12.7 per nm² at 2.73–3.46 Å, Sr–Si 5.3 per nm² at 3.03–3.49 Å", "structure": {"cell_A": [[3.698, 8.549, 0.0], [-11.094, 0.0, 0.0], [0.0, 0.0, 35.84]], "symbols": "Ni Si Ni Ni Ni Si Si Ni Ni Ni Si Ni Ni Si Ni Ni Ni Si Si Ni Ni Ni Si Ni Ni Si Ni Ni Ni Si Si Ni Ni Ni Si Ni Ni Si Ni Ni Ni Si Si Ni Ni Ni Si Ni Ni Si Ni Ni Ni Si Si Ni Ni Ni Si Ni Ni Si Ni Ni Ni Si Si Ni Ni Ni Si Ni Ni Si Ni Ni Ni Si Si Ni Ni Ni Si Ni Ni Si Ni Ni Ni Si Si Ni Ni Ni Si Ni Ni Si Ni Ni Ni Si Si Ni Ni Ni Si Ni Sr Sn Sn Sr Sr Sn Sn Sr Sr Sn Sn Sr Sr Sn Sn Sr Sr Sn Sn Sr Sr Sn Sn Sr Sr Sn Sn Sr Sr Sn Sn Sr", "substrate_atoms": 108, "positions_from_the_learned_potential_A": [[-6.47, 1.71, 7.13], [-4.62, 5.54, 7.35], [-6.47, 6.78, 7.51], [-4.62, 0.12, 7.46], [-6.47, 4.25, 7.76], [-4.62, 2.72, 7.84], [-6.47, 0.13, 8.78], [-4.62, 6.99, 9.24], [-6.47, 2.46, 9.49], [-4.62, 4.33, 9.54], [-6.47, 5.68, 9.68], [-4.62, 0.79, 10.03], [-6.47, 7.66, 10.89], [-4.62, 2.74, 11.19], [-6.47, 4.09, 11.38], [-4.62, 6.0, 11.46], [-6.47, 1.49, 11.8], [-4.62, 8.34, 12.06], [-6.47, 5.91, 12.81], [-4.61, 4.16, 13.11], [-6.48, 8.22, 13.46], [-4.62, 1.57, 13.52], [-6.46, 2.95, 13.67], [-4.63, 6.53, 14.02], [-6.47, 4.89, 14.87], [-4.64, 8.54, 15.19], [-6.47, 1.27, 15.24], [-4.64, 3.24, 15.43], [-6.41, 7.24, 15.69], [-4.69, 5.56, 16.17], [-6.5, 2.78, 16.93], [-4.61, 1.39, 17.05], [-6.49, 5.73, 17.61], [-4.57, 7.4, 17.66], [-6.51, 0.14, 17.31], [-4.84, 3.88, 17.84], [-2.77, 1.71, 7.13], [-0.92, 5.54, 7.35], [-2.77, 6.78, 7.51], [-0.92, 0.12, 7.46], [-2.77, 4.25, 7.76], [-0.92, 2.72, 7.84], [-2.77, 0.13, 8.78], [-0.92, 6.99, 9.24], [-2.77, 2.46, 9.49], [-0.92, 4.33, 9.54], [-2.77, 5.68, 9.68], [-0.92, 0.79, 10.03], [-2.77, 7.66, 10.89], [-0.92, 2.74, 11.19], [-2.77, 4.09, 11.38], [-0.93, 6.0, 11.46], [-2.77, 1.49, 11.8], [-0.92, 8.34, 12.06], [-2.78, 5.89, 12.81], [-0.92, 4.14, 13.12], [-2.77, 8.17, 13.42], [-0.93, 1.58, 13.53], [-2.78, 2.9, 13.73], [-0.92, 6.51, 14.01], [-2.78, 4.86, 14.84], [-0.91, 8.49, 15.17], [-2.72, 1.33, 15.45], [-0.97, 3.2, 15.49], [-2.8, 7.18, 15.66], [-0.88, 5.51, 16.12], [-2.83, 3.05, 17.11], [-0.95, 1.49, 17.58], [-2.79, 5.41, 17.31], [-0.98, 7.35, 17.55], [-2.8, 0.07, 17.54], [-0.89, 3.98, 17.92], [-10.17, 1.71, 7.13], [-8.32, 5.54, 7.35], [0.92, 6.78, 7.51], [-8.32, 0.12, 7.46], [0.93, 4.25, 7.76], [-8.32, 2.72, 7.84], [-10.17, 0.13, 8.78], [2.77, 6.99, 9.24], [0.93, 2.46, 9.49], [-8.32, 4.33, 9.54], [0.93, 5.68, 9.68], [-8.32, 0.79, 10.03], [0.92, 7.66, 10.89], [-8.32, 2.74, 11.19], [0.92, 4.09, 11.38], [-8.32, 6.0, 11.46], [-10.17, 1.49, 11.8], [2.77, 8.34, 12.06], [0.92, 5.9, 12.82], [-8.34, 4.16, 13.11], [0.93, 8.21, 13.46], [-8.32, 1.58, 13.5], [0.92, 2.89, 13.74], [2.77, 6.51, 14.02], [0.93, 4.84, 14.9], [2.76, 8.51, 15.11], [-10.24, 1.33, 15.47], [-8.27, 3.22, 15.4], [0.88, 7.18, 15.68], [-8.3, 5.51, 16.15], [0.97, 3.26, 16.84], [-8.39, 1.45, 17.13], [0.98, 5.62, 17.62], [2.77, 7.51, 17.19], [-10.15, 0.08, 17.57], [-8.14, 3.96, 17.82], [-6.51, 3.95, 28.71], [-5.12, 0.75, 28.22], [-8.82, 5.02, 26.28], [-7.44, 1.81, 25.59], [-8.85, 5.01, 22.9], [-7.42, 1.86, 22.14], [-6.51, 4.1, 19.92], [-5.1, 0.89, 19.89], [-1.89, 1.81, 28.71], [-7.9, 7.16, 28.22], [-4.2, 2.88, 26.28], [0.88, 8.22, 25.59], [-4.17, 2.88, 22.9], [0.89, 8.23, 22.17], [-1.9, 1.95, 20.2], [3.06, 7.15, 19.88], [-4.66, 8.22, 28.71], [-3.27, 5.02, 28.22], [-10.67, 0.75, 26.28], [-5.59, 6.09, 25.59], [-10.69, 0.74, 22.91], [-5.67, 6.02, 22.24], [-4.76, 8.14, 20.34], [-3.33, 5.12, 19.97], [-0.04, 6.09, 28.71], [-9.75, 2.88, 28.22], [-2.35, 7.16, 26.28], [-0.97, 3.95, 25.59], [-2.31, 7.17, 22.89], [-0.91, 4.0, 22.17], [-0.18, 6.02, 19.91], [-9.77, 2.71, 19.81]], "relaxed_positions_A": [[-6.47, 1.71, 7.13], [-4.62, 5.54, 7.35], [-6.47, 6.78, 7.51], [-4.62, 0.12, 7.46], [-6.47, 4.25, 7.76], [-4.62, 2.72, 7.84], [-6.47, 0.13, 8.78], [-4.62, 6.99, 9.24], [-6.47, 2.46, 9.49], [-4.62, 4.33, 9.54], [-6.47, 5.68, 9.68], [-4.62, 0.79, 10.03], [-6.47, 7.66, 10.89], [-4.62, 2.74, 11.19], [-6.47, 4.09, 11.38], [-4.62, 6.0, 11.46], [-6.47, 1.49, 11.8], [-4.62, 8.34, 12.06], [-6.47, 5.85, 12.85], [-4.61, 4.11, 13.11], [-6.48, 8.15, 13.46], [-4.61, 1.55, 13.54], [-6.46, 2.9, 13.74], [-4.63, 6.49, 14.06], [-6.47, 4.87, 14.9], [-4.64, 8.51, 15.19], [-6.47, 1.23, 15.3], [-4.63, 3.21, 15.48], [-6.4, 7.23, 15.74], [-4.69, 5.52, 16.2], [-6.49, 2.7, 17.03], [-4.6, 1.31, 17.08], [-6.47, 5.68, 17.64], [-4.57, 7.36, 17.69], [-6.51, 0.11, 17.4], [-4.83, 3.83, 17.88], [-2.77, 1.71, 7.13], [-0.92, 5.54, 7.35], [-2.77, 6.78, 7.51], [-0.92, 0.12, 7.46], [-2.77, 4.25, 7.76], [-0.92, 2.72, 7.84], [-2.77, 0.13, 8.78], [-0.92, 6.99, 9.24], [-2.77, 2.46, 9.49], [-0.92, 4.33, 9.54], [-2.77, 5.68, 9.68], [-0.92, 0.79, 10.03], [-2.77, 7.66, 10.89], [-0.92, 2.74, 11.19], [-2.77, 4.09, 11.38], [-0.93, 6.0, 11.46], [-2.77, 1.49, 11.8], [-0.92, 8.34, 12.06], [-2.77, 5.84, 12.85], [-0.92, 4.09, 13.12], [-2.77, 8.12, 13.42], [-0.92, 1.54, 13.56], [-2.77, 2.85, 13.82], [-0.92, 6.47, 14.05], [-2.79, 4.84, 14.86], [-0.9, 8.48, 15.15], [-2.7, 1.28, 15.52], [-0.97, 3.2, 15.53], [-2.78, 7.18, 15.72], [-0.88, 5.5, 16.17], [-2.82, 2.97, 17.19], [-0.95, 1.42, 17.6], [-2.8, 5.35, 17.32], [-1.0, 7.3, 17.65], [-2.81, 0.01, 17.66], [-0.89, 3.92, 17.94], [-10.17, 1.71, 7.13], [-8.32, 5.54, 7.35], [0.92, 6.78, 7.51], [-8.32, 0.12, 7.46], [0.93, 4.25, 7.76], [-8.32, 2.72, 7.84], [-10.17, 0.13, 8.78], [2.77, 6.99, 9.24], [0.93, 2.46, 9.49], [-8.32, 4.33, 9.54], [0.93, 5.68, 9.68], [-8.32, 0.79, 10.03], [0.92, 7.66, 10.89], [-8.32, 2.74, 11.19], [0.92, 4.09, 11.38], [-8.32, 6.0, 11.46], [-10.17, 1.49, 11.8], [2.77, 8.34, 12.06], [0.92, 5.83, 12.86], [-8.33, 4.11, 13.11], [0.93, 8.15, 13.46], [-8.33, 1.55, 13.52], [0.92, 2.86, 13.8], [2.77, 6.46, 14.06], [0.94, 4.83, 14.96], [2.77, 8.47, 15.14], [-10.24, 1.28, 15.48], [-8.26, 3.2, 15.45], [0.86, 7.19, 15.75], [-8.29, 5.48, 16.19], [0.97, 3.17, 16.89], [-8.4, 1.38, 17.14], [0.99, 5.55, 17.65], [2.77, 7.48, 17.23], [-10.14, 0.05, 17.65], [-8.14, 3.91, 17.85], [-6.55, 3.96, 28.79], [-5.16, 0.76, 28.29], [-8.86, 5.03, 26.36], [-7.47, 1.82, 25.67], [-8.87, 5.01, 22.94], [-7.45, 1.86, 22.23], [-6.51, 4.08, 19.96], [-5.11, 0.9, 19.97], [-1.92, 1.82, 28.79], [-7.93, 7.17, 28.29], [-4.23, 2.89, 26.36], [0.85, 8.23, 25.67], [-4.2, 2.9, 22.92], [0.85, 8.19, 22.25], [-1.9, 1.95, 20.23], [3.07, 7.13, 19.94], [-4.7, 8.23, 28.79], [-3.31, 5.03, 28.29], [-10.71, 0.76, 26.36], [-5.62, 6.09, 25.67], [-10.72, 0.76, 22.93], [-5.69, 6.02, 22.32], [-4.77, 8.15, 20.38], [-3.33, 5.15, 19.99], [-0.07, 6.09, 28.79], [-9.78, 2.89, 28.29], [-2.38, 7.17, 26.36], [-1.0, 3.96, 25.67], [-2.36, 7.18, 22.93], [-0.94, 4.03, 22.26], [-0.17, 6.04, 19.98], [-9.8, 2.72, 19.88]], "largest_force_eV_per_A": 0.02}, "run_times": ["structure search with the learned potential PET-MAD and D3 (140 atoms): 455 s on 16 vCPUs (AMD EPYC).", "r²SCAN+rVV10 relaxation of a slab in our DFT code, 6 runs (108 to 140 atoms): 90 to 376 s each on 16 vCPUs (AMD EPYC, Intel Xeon).", "r²SCAN+rVV10 single point of a slab in our DFT code, 6 runs (108 to 140 atoms): 79 to 1,161 s each on 16 vCPUs (AMD EPYC, Intel Xeon).", "r²SCAN+rVV10 relaxation of a slab in our DFT code (32 atoms): 72 s on 16 vCPUs (AMD EPYC).", "r²SCAN+rVV10 single point of a slab in our DFT code (32 atoms): 68 s on 16 vCPUs (AMD EPYC)."]}